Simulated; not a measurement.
{"molecule": "LaCl3(C2H4)", "what": "How trichloro(ethylene)lanthanum ionises, takes up an electron and breaks into ions, in the gas", "formula": "C2H4Cl3La", "ligands": {"C2H4": "ethylene"}, "about": "Each species is calculated as one molecule in vacuum, in its lowest form found. Molecules are chosen to fill series, and some have never been made.", "series": ["The ions of MCl3(C2H4), in the gas", "The ions of LaCl3L (L neutral), in the gas", "Ions by the loss of Cl from MCl3(C2H4), in the gas", "Ions by the loss of Cl from LaCl3L (L neutral), in the gas", "Ions by the loss of C2H4 from MCl3(C2H4), in the gas", "Ions by the loss of L from LaCl3L (L neutral), in the gas"], "method": {"program": "PySCF 2.15.1, with density fitting. Our own code converges most of its orbitals, by direct minimisation, moves the atoms, and does some of its sums in a faster order.", "structures": "Relaxed in ωB97X-D3(BJ) and def2-TZVP (def2-SVP on C and H past 12 atoms), with core potentials beyond Kr, and with diffuse s and p functions for an anion. Differences of its forces gave the harmonic vibrations. Hirshfeld's charges and spins rest on spherical, spin-restricted Hartree–Fock atoms in their ground configurations, with fractional fillings.", "search": "A neutral's shapes, conformers and spins were searched with the learned potential OrbMol-v2, and then with DFT. Each ion was relaxed in its likely spins, first in def2-SVP, from the neutral's structure, from forms that the potential proposed and, with up to 8 atoms, from stretched and bent ones. It's the lowest form that any start reached, even if its bonds changed. Other isomers weren't searched for, and may lie lower. For LaCl3(C2H4)⁺, a low form with other bonds that the search had passed over was then tried in ωB97M-V. Whatever its spin, such a further form is given only if, with the shared terms, it's over 0.05 eV below the first in ωB97M-V, and below it in another functional too.", "energies": "Differences of single points on those structures, with all electrons and scalar relativity (X2C), in x2c-TZVPPall with diffuse s, p and d functions (on H, x2c-TZVPall with a diffuse s). Each electronic state is the lowest found in ωB97X-D3(BJ), and the other methods start from it. Open shells are unrestricted, and so is a singlet where that was found to lower it. The main method is ωB97M-V, whose VV10 term is added after convergence, and B2GP-PLYP is a double hybrid. Each species has the spin that is lowest in ωB97M-V, unless all three other functionals put another lower. PBE0, and r²SCAN more so, tend to spread a hole or an extra electron too widely, which makes such ions too stable. An anion counts only if it holds its electron, in ωB97M-V and at its own structure, since the energy of one that doesn't depends on the basis.", "CCSD(T)": "On BHandHLYP's determinant of the same state, in x2c-QZVPPall with diffuse s to f functions (on H, x2c-TZVPPall with diffuse s and p). The empty orbitals are cut to the natural ones with fillings over about 10⁻⁴, and MP2 adds the rest. The valence is correlated, with the outer core of groups 1 to 12 and the filled d shell of groups 13 and 14. It isn't extrapolated to a complete basis.", "shared_terms": "Every method's value includes the same spin–orbit shift, from two-component X2C with Boettger's screening, in a split-valence basis, with 30% exact and 70% non-collinear Slater exchange, whose spin part is scaled where a transition metal's spin would otherwise change. In tests that scaling itself lowered a state by up to 0.14 eV (2% of an ionisation energy), and which states had it isn't recorded. The shift can also miss much of a degenerate level's lowering, which matters most in small radicals of heavy metals. Adiabatic values and thresholds are for 0 K, with the same unscaled zero-point energies. Vertical ones have none. An affinity is positive where the anion lies below the neutral.", "neutrals_whose_search_was_refined_in_PBE0-D3(BJ)_in_dft": ["LaCl3(C2H4)", "LaCl3", "C2H4"]}, "checks_against_measurements": ["On 24 measured vertical ionisation energies of transition metals' compounds (d⁰ and d¹⁰ halides and oxides, metallocenes and two carbonyls), ωB97M-V is off by a mean of 0.22 eV (2.3%), which passes the limit of 5% that was set beforehand, as do its trends. It had no case like this one, so this counts as unchecked.", "On 23 measured adiabatic ionisation energies of transition metals' compounds (small oxides, carbonyls, Cp compounds and three monofluorides), ωB97M-V is off by a mean of 0.22 eV (2.9%), which passes the limit of 5% that was set beforehand, as do its trends. It had no case like this one, so this counts as unchecked.", "On 36 measured adiabatic electron affinities of transition metals' compounds (mostly oxides and carbonyls, with only two halides), ωB97M-V is off by a mean of 0.20 eV (9.8%), which passes the limit of 12% that was set beforehand, as do its trends. It had no case like this one, so this counts as unchecked.", "On 14 measured vertical detachment energies (two thirds of them of metal halides' closed-shell anions), ωB97M-V is off by a mean of 0.13 eV (2.7%), but that is too few to judge. It gave no value for 1 more. Its mean signed error is -2.0%, and its largest is 0.22 eV. Its differences between related molecules are 17% off, and 5 of the 5 that are clearly not zero have the right sign. The other methods' mean errors are PBE0-D3(BJ) 11.1% on 14, r²SCAN-D4 15.0% on 14, B2GP-PLYP-D3(BJ) 5.4% on 14, CCSD(T) 1.2% on 14.", "On 16 measured thresholds of dissociative ionisation (of halomethanes, three hydrides and three carbonyls), ωB97M-V is off by a mean of 0.25 eV (2.1%), which passes the limit of 3% that was set beforehand, as do its trends. It had no case like this one, so this counts as unchecked.", "Vertical affinities and the other thresholds have no check of their own."], "check_of_the_search": "120 of these molecules, of up to 25 atoms, were drawn at random and calculated again from other starts, with twice the search. Of 63 main-group ones, 59 kept their ionisation energies and adiabatic affinity within 0.05 eV (about 0.5% of an ionisation energy), and in 1 a value changed by over 0.2 eV or only one search found the ion. Of 57 with a transition metal, 54 kept their ionisation energies and adiabatic affinity within 0.05 eV (about 0.5% of an ionisation energy), and in none a value changed by over 0.2 eV or only one search found the ion.", "check_in_a_second_code": "Psi4 1.11 repeated ωB97M-V's single points for 56 small molecules drawn at random, from its own first guess and with no search for the electronic state. Of 99 adiabatic ionisation energies and affinities, 88 agree within 0.02 eV (about 0.2% of an ionisation energy, or 1% of an affinity), and 9 differ by over 0.1 eV. In 8 of those Psi4's total energies are the higher, as they would be if it stopped in a higher state. The median difference is 0.3 meV. ", "ionisation": {"vertical_ionisation_energy": {"eV": {"ωB97M-V": 10.98, "PBE0-D3(BJ)": 10.35, "r²SCAN-D4": 10.04, "B2GP-PLYP-D3(BJ)": 10.7, "CCSD(T)": 11.0}, "agreement": "They agree on its sign, and span 0.96 eV (9% of ωB97M-V's).", "of_which_eV": {"spin–orbit": -0.01}}, "adiabatic_ionisation_energy": {"eV": {"ωB97M-V": 9.58, "PBE0-D3(BJ)": 9.34, "r²SCAN-D4": 9.24, "B2GP-PLYP-D3(BJ)": 9.63, "CCSD(T)": 9.73}, "agreement": "They agree on its sign, and span 0.49 eV (5% of ωB97M-V's).", "of_which_eV": {"zero-point": 0.0, "spin–orbit": 0.0}}, "the_ion's_relaxation_from_the_neutral's_structure_in_ωB97M-V_eV": -1.41, "the_orbital_that_is_emptied_in_ωB97M-V": {"percent_on": {"Cl 3p": 96}, "rms_radius_Å": 2.7, "without_that_electron_it_is_a": "doublet"}}, "attachment": {"vertical_electron_affinity": {"eV": {"ωB97M-V": 0.82, "PBE0-D3(BJ)": 1.02, "r²SCAN-D4": 1.07, "B2GP-PLYP-D3(BJ)": 0.83, "CCSD(T)": 0.79}, "agreement": "They agree on its sign, and span 0.28 eV (34% of ωB97M-V's).", "of_which_eV": {"spin–orbit": 0.0}}, "adiabatic_electron_affinity": {"eV": {"ωB97M-V": 1.76, "PBE0-D3(BJ)": 1.88, "r²SCAN-D4": 1.92, "B2GP-PLYP-D3(BJ)": 1.76, "CCSD(T)": 1.74}, "agreement": "They agree on its sign, and span 0.18 eV (10% of ωB97M-V's).", "of_which_eV": {"zero-point": 0.08, "spin–orbit": 0.01}}, "anion's_vertical_detachment_energy": {"eV": {"ωB97M-V": 2.67, "PBE0-D3(BJ)": 2.76, "r²SCAN-D4": 2.75, "B2GP-PLYP-D3(BJ)": 2.61, "CCSD(T)": 2.56}, "agreement": "They agree on its sign, and span 0.20 eV (7% of ωB97M-V's).", "of_which_eV": {"spin–orbit": 0.0}}, "the_ion's_relaxation_from_the_neutral's_structure_in_ωB97M-V_eV": -0.85, "the_extra_electron's_orbital_in_the_relaxed_anion_in_ωB97M-V": {"percent_on": {"C 2p": 68, "La 5d": 17, "beyond the free atoms' filled and partly filled shells": 7}, "rms_radius_Å": 1.9, "without_that_electron_it_is_a": "singlet"}}, "breaking": {"a_threshold_is": "The least energy that an electron has to bring, for two parts at rest in their lowest forms. An ion can appear later than that, since no barrier or rate of breaking is calculated, and attachment happens only at the molecule's resonances, which aren't calculated either. A negative threshold means that the step gives out energy. To break a bond into neutrals or an ion pair, an electron usually has to excite the molecule first, which can take several eV more than the energy given. Only the breaks that are listed were calculated, and another, such as one within a ligand or the loss of H2 or HX, may need less.", "breaks": [{"parts": [{"species": "LaCl2(C2H4)", "name": "dichloro(ethylene)lanthanum", "spins": {"LaCl2(C2H4)": "doublet", "LaCl2(C2H4)⁺": "singlet", "LaCl2(C2H4)⁻": "singlet"}, "in_ωB97M-V_eV": {"adiabatic ionisation energy": 6.1, "adiabatic electron affinity": 1.68}}, {"species": "Cl", "name": "chlorine atom", "spins": {"Cl": "doublet", "Cl⁺": "triplet", "Cl⁻": "singlet"}, "in_ωB97M-V_eV": {"adiabatic ionisation energy": 12.99, "adiabatic electron affinity": 3.59}}], "thresholds": [{"bond dissociation energy at 0 K": "LaCl3(C2H4) → LaCl2(C2H4) + Cl", "eV": {"ωB97M-V": 4.82, "PBE0-D3(BJ)": 4.59, "r²SCAN-D4": 4.62, "B2GP-PLYP-D3(BJ)": 4.83, "CCSD(T)": 4.83}, "agreement": "They agree on its sign, and span 0.24 eV (5% of ωB97M-V's).", "of_which_eV": {"zero-point": -0.07, "spin–orbit": -0.04}}, {"dissociative ionisation": "e⁻ + LaCl3(C2H4) → LaCl2(C2H4)⁺ + Cl + 2 e⁻", "eV": {"ωB97M-V": 10.92, "PBE0-D3(BJ)": 10.84, "r²SCAN-D4": 10.86, "B2GP-PLYP-D3(BJ)": 10.94, "CCSD(T)": 10.9}, "agreement": "They agree on its sign, and span 0.10 eV (1% of ωB97M-V's).", "of_which_eV": {"zero-point": -0.02, "spin–orbit": -0.03}, "dissociation_energy_of_LaCl3(C2H4)⁺_into_these_in_ωB97M-V_eV": 1.34}, {"dissociative ionisation": "e⁻ + LaCl3(C2H4) → LaCl2(C2H4) + Cl⁺ + 2 e⁻", "eV": {"ωB97M-V": 17.81, "PBE0-D3(BJ)": 17.56, "r²SCAN-D4": 17.64, "B2GP-PLYP-D3(BJ)": 17.72, "CCSD(T)": 17.73}, "agreement": "They agree on its sign, and span 0.25 eV (1% of ωB97M-V's).", "of_which_eV": {"zero-point": -0.07, "spin–orbit": -0.01}, "dissociation_energy_of_LaCl3(C2H4)⁺_into_these_in_ωB97M-V_eV": 8.23}, {"dissociative attachment": "e⁻ + LaCl3(C2H4) → LaCl2(C2H4)⁻ + Cl", "eV": {"ωB97M-V": 3.14, "PBE0-D3(BJ)": 2.99, "r²SCAN-D4": 3.07, "B2GP-PLYP-D3(BJ)": 3.18, "CCSD(T)": 3.04}, "agreement": "They agree on its sign, and span 0.19 eV (6% of ωB97M-V's).", "of_which_eV": {"zero-point": -0.13, "spin–orbit": -0.03}, "dissociation_energy_of_LaCl3(C2H4)⁻_into_these_in_ωB97M-V_eV": 4.9}, {"dissociative attachment": "e⁻ + LaCl3(C2H4) → LaCl2(C2H4) + Cl⁻", "eV": {"ωB97M-V": 1.24, "PBE0-D3(BJ)": 1.07, "r²SCAN-D4": 1.05, "B2GP-PLYP-D3(BJ)": 1.32, "CCSD(T)": 1.31}, "agreement": "They agree on its sign, and span 0.27 eV (22% of ωB97M-V's).", "of_which_eV": {"zero-point": -0.07, "spin–orbit": 0.0}, "dissociation_energy_of_LaCl3(C2H4)⁻_into_these_in_ωB97M-V_eV": 3.0}, {"ion pair": "e⁻ + LaCl3(C2H4) → LaCl2(C2H4)⁺ + Cl⁻ + e⁻", "eV": {"ωB97M-V": 7.34, "PBE0-D3(BJ)": 7.32, "r²SCAN-D4": 7.29, "B2GP-PLYP-D3(BJ)": 7.43, "CCSD(T)": 7.38}, "agreement": "They agree on its sign, and span 0.14 eV (2% of ωB97M-V's).", "of_which_eV": {"zero-point": -0.02, "spin–orbit": 0.01}}]}, {"parts": [{"species": "LaCl3", "name": "lanthanum trichloride", "spins": {"LaCl3": "singlet", "LaCl3⁺": "doublet", "LaCl3⁻": "doublet"}, "in_ωB97M-V_eV": {"adiabatic ionisation energy": 10.12, "adiabatic electron affinity": 1.35}}, {"species": "C2H4", "name": "ethylene", "spins": {"C2H4": "singlet", "C2H4⁺": "doublet"}, "in_ωB97M-V_eV": {"adiabatic ionisation energy": 10.23}, "notes": ["No form of C2H4⁻ was found that holds its electron and lies less than 1 eV above C2H4, in ωB97X-D3(BJ) and without zero-point energy."]}], "thresholds": [{"bond dissociation energy at 0 K": "LaCl3(C2H4) → LaCl3 + C2H4", "eV": {"ωB97M-V": 0.68, "PBE0-D3(BJ)": 0.67, "r²SCAN-D4": 0.66, "B2GP-PLYP-D3(BJ)": 0.75, "CCSD(T)": 0.67}, "agreement": "They agree on its sign, and span 0.09 eV (13% of ωB97M-V's).", "of_which_eV": {"zero-point": -0.04, "spin–orbit": 0.01}}, {"dissociative ionisation": "e⁻ + LaCl3(C2H4) → LaCl3⁺ + C2H4 + 2 e⁻", "eV": {"ωB97M-V": 10.8, "PBE0-D3(BJ)": 10.61, "r²SCAN-D4": 10.53, "B2GP-PLYP-D3(BJ)": 10.86, "CCSD(T)": 10.87}, "agreement": "They agree on its sign, and span 0.34 eV (3% of ωB97M-V's).", "of_which_eV": {"zero-point": -0.04, "spin–orbit": 0.0}, "dissociation_energy_of_LaCl3(C2H4)⁺_into_these_in_ωB97M-V_eV": 1.22}, {"dissociative ionisation": "e⁻ + LaCl3(C2H4) → LaCl3 + C2H4⁺ + 2 e⁻", "eV": {"ωB97M-V": 10.92, "PBE0-D3(BJ)": 10.88, "r²SCAN-D4": 10.83, "B2GP-PLYP-D3(BJ)": 11.03, "CCSD(T)": 11.14}, "agreement": "They agree on its sign, and span 0.31 eV (3% of ωB97M-V's).", "of_which_eV": {"zero-point": -0.1, "spin–orbit": 0.01}, "dissociation_energy_of_LaCl3(C2H4)⁺_into_these_in_ωB97M-V_eV": 1.34}, {"dissociative attachment": "e⁻ + LaCl3(C2H4) → LaCl3⁻ + C2H4", "eV": {"ωB97M-V": -0.67, "PBE0-D3(BJ)": -0.79, "r²SCAN-D4": -0.83, "B2GP-PLYP-D3(BJ)": -0.71, "CCSD(T)": -0.82}, "agreement": "They agree on its sign, and span 0.16 eV (24% of ωB97M-V's).", "of_which_eV": {"zero-point": -0.05, "spin–orbit": 0.02}, "dissociation_energy_of_LaCl3(C2H4)⁻_into_these_in_ωB97M-V_eV": 1.09}, {"ion pair": "e⁻ + LaCl3(C2H4) → LaCl3⁻ + C2H4⁺ + e⁻", "eV": {"ωB97M-V": 9.56, "PBE0-D3(BJ)": 9.42, "r²SCAN-D4": 9.33, "B2GP-PLYP-D3(BJ)": 9.56, "CCSD(T)": 9.65}, "agreement": "They agree on its sign, and span 0.32 eV (3% of ωB97M-V's).", "of_which_eV": {"zero-point": -0.11, "spin–orbit": 0.02}}]}], "notes": ["In ωB97M-V the lowest dissociative ionisation here is e⁻ + LaCl3(C2H4) → LaCl3⁺ + C2H4 + 2 e⁻, at 10.80 eV. It's the lowest in the other methods too.", "In ωB97M-V the lowest dissociative attachment here is e⁻ + LaCl3(C2H4) → LaCl3⁻ + C2H4, at -0.67 eV. It's the lowest in the other methods too."]}, "structures": [{"species": "LaCl3(C2H4)", "spin": "singlet", "in_ωB97X-D3(BJ)": {"parts": [{"part": "La", "count": 1, "Hirshfeld_charge_e": 0.79}, {"part": "Cl", "count": 3, "distances_Å": {"La–Cl": 2.61}, "Hirshfeld_charge_e": -0.34}, {"part": "C2H4", "count": 1, "distances_Å": {"La–C": [2.997, 3.0]}, "Hirshfeld_charge_e": 0.22}], "angles_degrees": {"C2H4–La–Cl": [90, 94, 95], "Cl–La–Cl": [119, 120]}, "zero_point_energy_eV": 1.514, "atoms_Å": "La 0.000 0.000 0.000; Cl 2.389 0.415 0.967; Cl -1.313 1.966 -1.111; Cl -0.935 -2.428 -0.201; C -0.858 0.987 2.696; C -1.825 0.125 2.379; H -0.878 2.013 2.335; H -0.027 0.707 3.336; H -1.827 -0.896 2.746; H -2.661 0.423 1.749"}}, {"species": "LaCl3(C2H4)⁺", "spin": "doublet", "⟨S²⟩_in_ωB97M-V": 0.76, "starts_relaxed": {"by the learned potential": 24, "by DFT": 3}, "in_ωB97X-D3(BJ)": {"parts": [{"part": "La", "count": 1, "Hirshfeld_charge_e": 1.06, "Hirshfeld_spin": 0.02}, {"part": "Cl", "count": 1, "distances_Å": {"La–Cl": 2.526}, "Hirshfeld_charge_e": -0.24, "Hirshfeld_spin": 0.0}, {"part": "Cl", "count": 1, "distances_Å": {"La–Cl": 2.74}, "Hirshfeld_charge_e": -0.04, "Hirshfeld_spin": 0.26}, {"part": "Cl", "count": 1, "distances_Å": {"La–Cl": 2.536}, "Hirshfeld_charge_e": -0.24, "Hirshfeld_spin": 0.0}, {"part": "C2H4", "count": 1, "distances_Å": {"La–C": [3.873, 3.905]}, "Hirshfeld_charge_e": 0.45, "Hirshfeld_spin": 0.72}], "angles_degrees": {"C2H4–La–Cl": [40, 66, 77], "Cl–La–Cl": [92, 98, 105]}, "zero_point_energy_eV": 1.514, "atoms_Å": "La 0.000 0.000 0.000; Cl 0.996 -0.427 2.282; Cl -0.736 2.613 0.371; Cl -2.396 -0.814 0.173; C -1.966 1.746 2.844; C -2.449 2.486 1.752; H -2.097 0.670 2.881; H -1.428 2.230 3.650; H -3.119 2.005 1.048; H -2.529 3.563 1.841"}}, {"species": "LaCl3(C2H4)⁻", "spin": "doublet", "⟨S²⟩_in_ωB97M-V": 0.75, "starts_relaxed": {"by the learned potential": 24, "by DFT": 2}, "in_ωB97X-D3(BJ)": {"parts": [{"part": "La", "count": 1, "Hirshfeld_charge_e": 0.58, "Hirshfeld_spin": 0.25}, {"part": "Cl", "count": 2, "distances_Å": {"La–Cl": 2.7}, "Hirshfeld_charge_e": -0.43, "Hirshfeld_spin": 0.02}, {"part": "Cl", "count": 1, "distances_Å": {"La–Cl": 2.686}, "Hirshfeld_charge_e": -0.41, "Hirshfeld_spin": 0.0}, {"part": "C2H4", "count": 1, "distances_Å": {"La–C": [2.665, 2.678]}, "Hirshfeld_charge_e": -0.32, "Hirshfeld_spin": 0.71}], "angles_degrees": {"C2H4–La–Cl": [105, 107, 108], "Cl–La–Cl": [107, 113, 116]}, "zero_point_energy_eV": 1.436, "atoms_Å": "La 0.000 0.000 0.000; Cl 2.649 0.390 0.343; Cl -1.077 1.718 -1.762; Cl -0.371 -2.620 -0.515; C -0.633 0.865 2.440; C -1.755 0.115 2.019; H -0.645 1.952 2.395; H 0.111 0.431 3.103; H -1.891 -0.913 2.343; H -2.641 0.614 1.633"}}], "run_times": ["ωB97X-D3(BJ) relaxations of a neutral species, with its vibrations, and its single points in four functionals and with spin–orbit coupling, and its ions at that structure, its Hartree–Fock orbitals and its dipole in small fields, in PySCF, 2 runs (9 to 10 atoms): 943 to 1,035 s each on 8 vCPUs (AMD EPYC, Intel Xeon).", "CCSD(T) in a quadruple-zeta basis, in PySCF, 12 runs (9 to 10 atoms): 272 to 7,415 s each on 16 vCPUs (AMD EPYC, Intel Xeon).", "search over the ions' shapes, conformers and spins, with the learned potential OrbMol-v2, 4 runs (4 to 10 atoms): 17 to 59 s each on 4 vCPUs (AMD EPYC).", "ωB97X-D3(BJ) relaxations of a cation, with its vibrations, and its single points in four functionals and with spin–orbit coupling, in PySCF, 2 runs (9 to 10 atoms): 484 to 1,542 s each on 8 vCPUs (AMD EPYC, Intel Xeon).", "ωB97X-D3(BJ) relaxations of an anion, with its vibrations, and its single points in four functionals and with spin–orbit coupling, in PySCF, 2 runs (9 to 10 atoms): 551 to 999 s each on 8 vCPUs (Intel Xeon).", "ωB97X-D3(BJ) relaxations of a cation, with a single point in ωB97M-V, in PySCF (10 atoms): 208 s on 4 vCPUs (AMD EPYC).", "search over shapes, conformers and spins, with the learned potential OrbMol-v2 (9 atoms): 26 s on 4 vCPUs (AMD EPYC).", "ωB97X-D3(BJ) relaxations of a neutral species, with its vibrations, and its single points in four functionals and with spin–orbit coupling, and its ions at that structure, its Hartree–Fock orbitals and its dipole in small fields, in PySCF, 3 runs (1 to 6 atoms): 20 to 507 s each on 4 vCPUs (AMD EPYC, Intel Xeon).", "CCSD(T) in a quadruple-zeta basis, in PySCF, 5 runs (1 to 6 atoms): 6 to 25 s each on 4 vCPUs (AMD EPYC).", "ωB97X-D3(BJ) relaxations of a cation, with its vibrations, and its single points in four functionals and with spin–orbit coupling, in PySCF, 3 runs (1 to 6 atoms): 14 to 584 s each on 4 vCPUs (AMD EPYC).", "ωB97X-D3(BJ) relaxations of an anion, with its vibrations, and its single points in four functionals and with spin–orbit coupling, in PySCF, 2 runs (1 to 4 atoms): 13 to 550 s each on 4 vCPUs (AMD EPYC).", "CCSD(T) in a quadruple-zeta basis, in PySCF, 6 runs (4 atoms): 153 to 1,689 s each on 8 vCPUs (AMD EPYC, Intel Xeon).", "ωB97X-D3(BJ) relaxations of an anion, in PySCF (6 atoms): 246 s on 4 vCPUs (Intel Xeon)."]}